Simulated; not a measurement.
{"formula": "Tl2IrF6", "space_group": "I4/mmm", "property": "orbital make-up of the electronic states", "method": {"name": "r²SCAN, with Löwdin's projections of the states", "program": "our DFT code", "known_error": "In our tests on 61 crystals, our DFT code and VASP agreed within 0.05 eV on a centre and 1 point on a share nine times in ten, but another choice of orbitals often changes a share by 10 to 60% of itself, and typically moves a centre by 0.1 eV, or by 0.3 for an early metal's d and 0.7 for a metal's p."}, "notes": ["Our DFT code projects the states on free atoms' orbitals, made orthogonal by Löwdin's method, and our own script averages over energy, so counts and shares are approximate.", "A shell's centre is the mean energy of the middle 80% of its filled states, over all its element's atoms, and its marks are the means around their 10% and 90% points. Its count includes its share of the bonds, so a formally empty shell has one too.", "What a shell has below the lowest energy that is counted, as in the 2s bands of N, O and F, is left out, so its count can be short.", "Energies are from the valence-band top, and states are counted down to −12 eV, or −17 for Tl 6s. A shell may have gaps between its marks, so its centre is a mean and needn't be a level. Weight in a distant band can pull a mark far out, and the centre too.", "The shares of the highest filled and the lowest empty state are means over any states that are degenerate with them. Those within 0.3 eV can differ, since a flatter band nearby can outweigh that state.", "The rest of the states lies in shells that aren't named, such as most elements' outer s, or in no orbital, as between the atoms. Most metals' empty p shells aren't projected on, so their neighbours' counts and shares take in part of that weight.", "These states are calculated without spin–orbit coupling, which would split Ir 5d and Tl 6p, and could mix or swap the make-up of the band edges.", "The remaining notes are on the crystal's structure and ground state.", "The ground state's two gaps alone don't show whether spin–orbit coupling has inverted the bands.", "With spin–orbit coupling a gap in r²SCAN is usually too narrow, unless the bands are inverted, so it needn't be nearer the real one than the gap without.", "The magnetic orders were compared without spin–orbit coupling, which is strong on Ir, and can change which is lowest.", "r²SCAN can choose the wrong magnetic order, or give one to a crystal that really has none."], "caution": "The crystal's structure or ground state is in some doubt; see the notes after the results.", "values": {"filled_shells": {"Tl 6s": {"electrons_per_atom": 1.9, "centre_eV": -3.07, "lower_mark_eV": -5.9, "upper_mark_eV": -2.0}, "Tl 6p": {"electrons_per_atom": 0.4, "centre_eV": -4.51, "lower_mark_eV": -6.4, "upper_mark_eV": -1.6}, "Ir 5d": {"electrons_per_atom": 6.5, "centre_eV": -3.3, "lower_mark_eV": -7.0, "upper_mark_eV": -0.1}, "F 2p": {"electrons_per_atom": 5.5, "centre_eV": -4.53, "lower_mark_eV": -6.6, "upper_mark_eV": -2.7}}, "shares_within_0.3_eV_of_the_valence_band_top_percent": {"Ir 5d": 64, "F 2p": 33, "Tl 6s": 2, "Tl 6p": 1, "the rest": 1}, "shares_within_0.3_eV_of_the_conduction_band_bottom_percent": {"Ir 5d": 70, "F 2p": 27, "Tl 6p": 1, "the rest": 1}, "shares_of_the_highest_filled_state_percent": {"Ir 5d": 60, "F 2p": 36, "Tl 6s": 3, "the rest": 1}, "shares_of_the_lowest_empty_state_percent": {"Ir 5d": 72, "F 2p": 25, "Tl 6p": 2, "the rest": 1}}, "structure": {"cell": {"a": 5.911, "c": 9.014}, "sites": [["Tl", "4d", 0, 0.5, 0.25], ["Ir", "2a", 0, 0, 0], ["F", "4e", 0, 0, 0.2205], ["F", "8h", 0.2305, 0.2305, 0]], "relaxed_in": "r²SCAN", "starting_structure": "a calculated one from the Alexandria database"}, "ground_state": {"method": "r²SCAN", "program": "our DFT code", "energy_above_hull_meV_per_atom": 13, "magnetic_order": "antiferromagnetic"}, "notes_on_the_results": {"notes": ["The remaining notes are on the crystal's structure and ground state.", "The crystal's relaxation began in space group P2_1/c with 18 atoms in the primitive cell, and ended within 0.03 Å of the higher symmetry of space group I4/mmm.", "The crystal lies 13 meV per atom above another structure of this formula, one from OQMD in space group P-3m1.", "Without a U, the gap in r²SCAN of a compound with moments on an open d shell can be several times too narrow.", "Spin–orbit coupling takes the ground state's largest spin moment from 0.50 to 0.25 μB."]}, "run_times": {"this_property": ["Our DFT code, r²SCAN single point with density of states (36 atoms, 4×4×4 k-mesh, 294-point k-mesh for the density of states, spin-polarised): 12 min on 16 vCPUs (Intel Xeon)."]}}